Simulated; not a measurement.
{"formula": "Mn3(PO4)2", "space_group": "P2_1/c", "property": "pair of antisites", "of": {"defect": "O and P on each other's sites", "ends_as": "another defect, in which an exchanged atom lies far from the site that it was given", "charge": 0}, "method": {"name": "r²SCAN+U (U = 1.7 eV on Mn) supercell, relaxed in a fixed cell", "program": "dft", "known_error": "It wasn't checked against measurement; in our tests larger cells changed it by up to 0.52 eV, and may change it by more where the two atoms aren't neighbours or leave their sites."}, "notes": ["Two nearby atoms of unlike elements, from among O and P, were exchanged in a ferrimagnetic supercell of 104 atoms that repeats every 11.2 Å, and all atoms were relaxed in the fixed cell.", "Only the neutral defect was calculated, though in a crystal with a gap a charged one may cost less.", "An element's sites are numbered in the order in which the structure lists them.", "The remaining notes are on the crystal's structure and ground state.", "In our tests on oxides of divalent Mn or Ni, the gap in r²SCAN with a U was mostly too narrow, by up to 1.8 eV.", "r²SCAN+U can choose the wrong magnetic order, or give one to a crystal that really has none."], "caution": "Some of these results are doubtful; see the notes after them.", "structure": {"cell": {"a": 5.254, "b": 6.685, "c": 9.979, "beta": 116.33}, "sites": [["Mn", "2a", 0, 0, 0], ["Mn", "4e", 0.2848, 0.1574, 0.3732], ["P", "4e", 0.3438, 0.6665, 0.3067], ["O", "4e", 0.1319, 0.7089, 0.1434], ["O", "4e", 0.2371, 0.0151, 0.8626], ["O", "4e", 0.3573, 0.1281, 0.1829], ["O", "4e", 0.3679, 0.6562, 0.9108]], "relaxed_in": "r²SCAN+U (U = 1.7 eV on Mn)", "starting_structure": "a measured one from the Crystallography Open Database"}, "values": {"energy_to_exchange_two_nearby_atoms_eV": 12.24}, "ground_state": {"method": "r²SCAN+U", "program": "dft", "energy_above_hull_meV_per_atom": 0, "magnetic_order": "ferrimagnetic", "kind_of_order_is_decided_in_this_method": false}, "notes_on_the_results": {"notes": ["The cheapest pair that stays exchanged is O4–P (4.14 Å), whose exchange takes 12.24 eV.", "The exchanged P ends 1.3 Å and the exchanged O ends 1.3 Å from the site that it was given, so the energy is that of what the swap turns into, and not of a plain pair of antisites. The distances that shorten by 0.4 Å or more, to under 3.6 Å, are 1 Mn–O from 3.62 to 1.78 Å, 1 Mn–O from 3.27 to 1.78 Å, 1 O–P from 2.70 to 1.58 Å, 1 Mn–O from 3.14 to 1.88 Å, 1 O–P from 3.28 to 1.75 Å, 1 Mn–O from 3.39 to 2.19 Å and 31 more, which may include new bonds. In all, 2 Mn, 3 O and 1 P move by 0.7 to 2.0 Å.", "It changes the crystal's net moment by −2.00 μB. The crystal's gap in r²SCAN+U is 3.54 eV, and the swap leaves 1.0 empty states in it, about 1.4 eV above the valence band, and 1.0 empty states in it, about 2.2 eV above the valence band, and 1.0 empty states in it, about 2.8 eV above the valence band. Further empty levels lie down to about 0.3 eV under the conduction band, and its filled levels lie up to about 0.3 eV above the valence band.", "With a U, electrons can settle in several states. Those beside the swap weren't fully searched, and no start moved an electron between atoms, so a lower state may have been missed.", "A learned potential (PET-OMat) gave DFT its first guesses, and found no other low minimum by pushing the atoms around this pair, leaving aside any in which it goes back. Also relaxed: O3–P (3.82 Å), 0.41 eV higher. O3–P (1.55 Å), O1–P (1.54 Å), O2–P (1.54 Å) and O4–P (1.54 Å) don't count, since on relaxing one of the two atoms goes back to its own site. But the exchange of O3–P (1.55 Å) then leaves another defect, with an atom of O 0.9 Å from the nearest O site. That takes only about 5.4 eV, on the relaxation's k-points and with no further check, so the crystal may disorder more easily than its swap suggests. Further pairs were relaxed only with that potential, which puts O1–P (4.07 Å), O1–P (4.12 Å), O4–P (4.01 Å) and 10 more higher, though it can misrank them. The relaxation kept any symmetry that the pair has, which may be all that stops its atoms from going back.", "The remaining notes are on the crystal's structure and ground state.", "The magnetic order is undecided, since the lowest states are too close to rank with confidence.", "The gap depends on the order: in r²SCAN+U and on the same k-points, another state, with opposed spins and no net moment, has a gap that is 0.24 eV wider."]}, "run_times": {"this_property": ["The learned potential PET-OMat, relaxations of a supercell with an antisite pair, 2 runs (104 atoms): 2.0 min (4 defect positions) and 3.1 min (15 defect positions) on 16 vCPUs.", "r²SCAN+U relaxation in a fixed cell, 7 runs (104 atoms, 9 k-points, spin-polarised): from 2.0 min (12 steps) to 19 min (36 steps) on 16 vCPUs, summing to 75 min.", "r²SCAN+U single point, 2 runs (26 atoms, spin-polarised): 31 s (64 k-points) and 59 s (36 k-points) on 4 vCPUs.", "r²SCAN+U single point (104 atoms, 16 k-points, spin-polarised): 4.4 min on 16 vCPUs (Intel Xeon).", "Together these used 23 vCPU-hours.", "Its runs, timed or not, include those on the perfect crystal."]}}